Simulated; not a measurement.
{"formula": "Cu2ScGaO4", "space_group": "P-3m1", "property": "point defect", "of": {"defect": "Cu vacancy"}, "method": {"name": "r²SCAN supercell at one k-point, searched from several starting structures in PBEsol, corrected for its size, and set against HSE06's band edges", "program": "VASP 6.6.1, with our DFT code for the band edges and the permittivity, and pydefect 0.10.1 for the correction"}, "notes": ["Charges from +1 to −1 were calculated, in a supercell of 96 atoms whose images lie 10.7 Å apart. There, at one mean-value k-point, away from Γ, VASP relaxed eight defect structures with PBEsol, and then, with r²SCAN, the best at each charge that the defect held. A relaxation stops, often at its first step in the second functional, once it is predicted to gain under 4 meV more in the first or 8 meV in the second, and that gain is counted. One that runs out of steps may have up to 50 meV left. The size correction (after Kumagai and Oba) uses a static permittivity of 7.4 to 13.1 by axis.", "The remaining notes are on the crystal's structure and ground state.", "r²SCAN binds monovalent Cu in oxides too weakly against divalent Cu and the metal, by about 0.1 eV for each Cu atom in our test against measurement. So it makes Cu₂O unstable against CuO and Cu, though the real one is stable.", "r²SCAN puts Cu's and Ag's filled d levels too high, so such a compound's gap is typically 0.8 to 1.5 eV too narrow, and can close."], "caution": "Some of these results are doubtful; see the notes after them.", "structure": {"cell": {"a": 3.092, "c": 11.411}, "sites": [["Cu", "2d", "1/3", "2/3", 0.2538], ["Sc", "1a", 0, 0, 0], ["Ga", "1b", 0, 0, 0.5], ["O", "2d", "1/3", "2/3", 0.0937], ["O", "2d", "1/3", "2/3", 0.4154]], "relaxed_in": "r²SCAN", "starting_structure": "a calculated one from the Open Quantum Materials Database"}, "values": {"host_band_gap_eV": 2.52, "stable_charges": [0, -1], "transition_levels": [{"charges": "0/-1", "above_valence_band_eV": 0.07, "below_conduction_band_eV": 2.45, "kind": "probably a shallow acceptor"}], "formation_energy_with_fermi_level_at_valence_band_top_eV": {"0": 1.91, "-1": 1.98}, "formation_energy_with_fermi_level_in_mid_gap_eV": 0.72, "growth_for_these_energies": {"favours_the_defect": "most", "chemical_potentials_from_elements_at_0_K_eV": {"Cu": 0.0}, "in_equilibrium_with": ["the phases into which the crystal would decompose, in its place", "elemental Cu"]}, "unpaired_electrons": {"0": 1, "-1": 0}}, "ground_state": {"method": "r²SCAN", "program": "our DFT code", "energy_above_hull_meV_per_atom": 38, "magnetic_order": "none"}, "notes_on_the_results": {"notes": ["Aligned by the mean electrostatic potential, HSE06's valence-band top lies 0.76 eV below r²SCAN's, and its conduction-band bottom 0.35 eV above r²SCAN's, whose gap is 1.41 eV with the supercell's settings. Unless it is said below, a deep level stays put while those edges move, so its depth changes by that edge's shift.", "At a charge of 0 the hole has a wide orbital made of the band's own states, so that hole's energy is counted from the valence-band top, and moves with it from r²SCAN to HSE06.", "At a charge of −1, its 2 nearest O (at first 1.84 Å away) move about 0.05 Å outwards. At a charge of 0, with one unpaired electron, its 2 nearest O (at first 1.84 Å away) move about 0.05 Å outwards.", "These energies put the crystal 38 meV per atom above its competing phases of other formulas, so it is taken as level with them, which narrows the chemical potentials' range or fixes them.", "With the Fermi level at the valence-band top, the formation energy is 2.19 eV at a charge of +1. By these runs that charge is never stable, and in a larger cell the defect may not keep it.", "O₂ is taken as no richer than at 1000 K and 1 bar, and all else is at 0 K. With the Fermi level less than 0.54 eV below the conduction-band bottom its energy is below zero, so it would form until it had pushed the Fermi level back.", "The level (0/−1) is probably shallow, since nearly all of its depth is the correction for the cell's size. HSE06 often makes so wide a gap too narrow, by a few tenths of an eV or, in the widest, by over 2 eV, so levels may lie further from one edge or both than is given, and one just inside the true gap may be missed. The edges' error also passes into the formation energies of charged states, and of those with a shallow or localised carrier."], "on_the_method": {"known_error": "This sort of defect wasn't checked systematically, but donors' levels deeper than 0.1 eV were 0.4 eV from measured ones on average, and anion vacancies' 0.6 eV; formation energies were 0.5 eV off for Schottky and Frenkel pairs, nearly all in halides, and a like calculation of neutral oxygen vacancies was 0.8 eV off."}}, "run_times": {"this_property": ["Our DFT code, r²SCAN single point (8 atoms, 144 k-points): 5 s on 4 vCPUs (AMD EPYC).", "Our DFT code, HSE06 single point with band energies (8 atoms, 225 k-points, bands at 3 k-points): 69 s on 16 vCPUs (AMD EPYC).", "Our DFT code, r²SCAN single point with band energies (8 atoms, 225 k-points, bands at 4 k-points): 9 s on 4 vCPUs (AMD EPYC).", "Our DFT code, r²SCAN DFPT Γ-point phonons, permittivity and Born charges with their ground state (8 atoms, 225 k-points, further k-points of its own for the field's response): 17 s on 16 vCPUs (AMD EPYC).", "pydefect, finite-size charge corrections, 8 runs: 2 to 3 s each on 4 vCPUs, summing to 19 s.", "Its runs, timed or not, include those on the perfect crystal, and any on an element, but not those behind its hull of competing phases."]}}